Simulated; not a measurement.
{"formula": "C6H12MnO14P2", "space_group": "P-1", "property": "orbital make-up of the electronic states", "method": {"name": "r²SCAN+U+rVV10 (U = 1.7 eV on Mn), with Löwdin's projections of the states", "program": "our DFT code", "known_error": "In our tests on eleven compounds of Cr to Ni, VASP's U, which acts on other orbitals than our DFT code's, gave the d states 1 to 9 points more of the valence edge, in one made the lowest empty state another band's, and moved the d states' centre up by up to 0.4 eV and the anion's p down by up to 0.6 in the five where those were compared, while another choice of orbitals often changes a share by 10 to 60% of itself."}, "notes": ["Our DFT code projects the states on free atoms' orbitals, made orthogonal by Löwdin's method, and our own script averages over energy, so counts and shares are approximate.", "A shell's centre is the mean energy of the middle 80% of its filled states, over all its element's atoms, and its marks are the means around their 10% and 90% points. Its count includes its share of the bonds, so a formally empty shell has one too.", "Energies are from the valence-band top, and states are counted down to −12 eV. A shell may have gaps between its marks, so its centre is a mean and needn't be a level. Weight in a distant band can pull a mark far out, and the centre too.", "The U lowers the filled states of the shell that it acts on and raises the empty ones, so these figures depend on its size.", "The shares of the highest filled and the lowest empty state are means over any states that are degenerate with them. Those within 0.3 eV can differ, since a flatter band nearby can outweigh that state.", "The rest of the states lies in shells that aren't named, such as most elements' outer s, or in no orbital, as between the atoms. Most metals' empty p shells aren't projected on, so their neighbours' counts and shares take in part of that weight.", "The remaining notes are on the crystal's structure and ground state.", "In our tests on oxides of divalent Mn or Ni, the gap in r²SCAN with a U was mostly too narrow, by up to 1.8 eV.", "r²SCAN+U+rVV10 can choose the wrong magnetic order, or give one to a crystal that really has none."], "caution": "Some of these results are doubtful; see the notes after them.", "values": {"filled_shells": {"Mn 3d": {"electrons_per_atom": 5.1, "centre_eV": -1.79, "lower_mark_eV": -4.8, "upper_mark_eV": -0.2}, "H 1s": {"electrons_per_atom": 0.4, "centre_eV": -7.4, "lower_mark_eV": -10.1, "upper_mark_eV": -4.5}, "C 2p": {"electrons_per_atom": 2.3, "centre_eV": -5.45, "lower_mark_eV": -8.7, "upper_mark_eV": -1.2}, "P 3p": {"electrons_per_atom": 1.1, "centre_eV": -6.59, "lower_mark_eV": -10.0, "upper_mark_eV": -3.3}, "O 2p": {"electrons_per_atom": 4.8, "centre_eV": -4.73, "lower_mark_eV": -8.9, "upper_mark_eV": -2.1}}, "shares_within_0.3_eV_of_the_valence_band_top_percent": {"Mn 3d": 66, "O 2p": 26, "P 3p": 1, "the rest": 7}, "shares_within_0.3_eV_of_the_conduction_band_bottom_percent": {"C 2p": 69, "O 2p": 24, "H 1s": 1, "the rest": 6}, "shares_of_the_highest_filled_state_percent": {"Mn 3d": 65, "O 2p": 26, "P 3p": 1, "C 2p": 1, "the rest": 7}, "shares_of_the_lowest_empty_state_percent": {"C 2p": 66, "O 2p": 25, "H 1s": 1, "the rest": 7}, "other_spins_edge_below_the_valence_band_top_eV": 1.09, "other_spins_edge_above_the_conduction_band_bottom_eV": 0.0, "top_and_bottom_have_opposite_spins": true}, "structure": {"cell": {"a": 5.222, "b": 5.422, "c": 11.547, "alpha": 83.24, "beta": 87.37, "gamma": 85.91}, "sites": [["Mn", "1a", 0, 0, 0], ["H", "2i", -0.0074, 0.9456, 0.3948], ["H", "2i", 0.2537, 0.0189, 0.2847], ["H", "2i", 0.2404, 0.1786, 0.7821], ["H", "2i", 0.3988, 0.7876, 0.8269], ["H", "2i", 0.4451, 0.1478, 0.8794], ["H", "2i", 0.4898, 0.7134, 0.4881], ["C", "2i", 0.007, 0.6827, 0.6743], ["C", "2i", 0.0874, 0.0814, 0.3352], ["C", "2i", 0.2322, 0.5993, 0.6025], ["P", "2i", 0.2675, 0.4738, 0.138], ["O", "2i", 0.0848, 0.5122, 0.2536], ["O", "2i", 0.1644, 0.2846, 0.0732], ["O", "2i", 0.2853, 0.7373, 0.0817], ["O", "2i", 0.2979, 0.069, 0.8502], ["O", "2i", 0.2969, 0.3757, 0.6017], ["O", "2i", 0.3479, 0.7795, 0.5413], ["O", "2i", 0.4624, 0.6154, 0.8123]], "relaxed_in": "r²SCAN+U+rVV10 (U = 1.7 eV on Mn)", "starting_structure": "a measured one from the Crystallography Open Database"}, "ground_state": {"method": "r²SCAN+U+rVV10", "program": "our DFT code", "energy_above_hull_meV_per_atom": 132, "magnetic_order": "ferromagnetic", "kind_of_order_is_decided_in_this_method": false}, "notes_on_the_results": {"notes": ["What a shell has below the lowest energy that is counted, as in the 2s bands of N, O and F, is left out, so its count can be short. That limit may run through a band here, so the marks and centres of H 1s may depend on it.", "The remaining notes are on the crystal's structure and ground state.", "Its volume ends 6% smaller than in the measured structure from which it began. The calculation leaves out thermal and zero-point expansion.", "The magnetic order is undecided, since the lowest states are too close to rank with confidence."]}, "run_times": {"this_property": ["Our DFT code, r²SCAN+U+rVV10 single point with density of states (35 atoms, 75 k-points, 605-point k-mesh for the density of states, spin-polarised): 2.5 min on 16 vCPUs (AMD EPYC)."]}}